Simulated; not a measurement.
{"formula": "DyFe4Al8", "space_group": "I4/mmm", "property": "magnetic ground state among collinear orders", "method": {"name": "r²SCAN", "program": "our DFT code", "known_error": "On metals of V to Ni other than oxides and halides in our tests, it told rightly whether a magnet has a net moment or is an antiferromagnet in 82 of 96, made strong magnets' net moments 14% too large on average, and gave moments to 13 of 22 that have no magnetic order. Its competing phases and elements may have used one too. Put on one zero, their energies agreed within 0.13 meV per atom in nine of ten, but about one magnetic run in fifty ended in another state."}, "notes": ["The moments are spins alone, and a site's is that within a sphere whose radius is about 0.4 of its atom's shortest bond.", "A label such as Al1 counts that element's sites, in the structure's order.", "Moments that are too large can reverse the polarisation's sign, as they do in iron.", "Dy is calculated as trivalent, with its 4f electrons held in the core, so their moment and levels are left out. Its PAW file is pslibrary's, regenerated with an added f projector that was set by agreement with VASP.", "In our tests r²SCAN made most magnetic metals' net moments too large, a few by over half. A weak moment can be several times too large, and even a large one may not be real."], "caution": "Some of these results are doubtful; see the notes after them.", "structure": {"cell": {"a": 8.713, "c": 4.992}, "sites": [["Dy", "2a", 0, 0, 0], ["Fe", "8f", 0.25, 0.25, 0.25], ["Al", "8i", 0.3415, 0, 0], ["Al", "8j", 0.278, 0.5, 0]], "relaxed_in": "r²SCAN", "starting_structure": "a calculated one from the Materials Project"}, "values": {"magnetic_order_without_4f_moments": "ferromagnetic", "kind_of_order_is_decided_in_this_method": true, "net_moment_without_4f_moments_μB_per_formula_unit": 7.03, "magnetisation_without_4f_moments_T": 0.43, "site_moments_without_4f_moments_μB": {"Dy": -0.1, "Fe": 2.0, "Al1": -0.04, "Al2": -0.05}, "spin_polarisation_at_fermi_level_percent_without_4f_moments": -45, "list_of_orders": [{"order": "parallel spins", "energy_meV_per_magnetic_atom": 0}, {"order": "spins opposed in none of the Fe–Fe pairs at 2.50 Å and all at 4.36 Å", "energy_meV_per_magnetic_atom": 5.7}, {"order": "spins opposed in none of the Fe–Fe pairs at 2.50 Å and half at 4.36 Å", "energy_meV_per_magnetic_atom": 6.5}, {"order": "spins opposed in half of the Fe–Fe pairs at 2.50 Å and half at 4.36 Å", "energy_meV_per_magnetic_atom": 104}, {"order": "spins opposed in all of the Fe–Fe pairs at 2.50 Å and all at 4.36 Å", "energy_meV_per_magnetic_atom": 266}]}, "measured": ["The measured magnetic order of its Dy atoms is antiferromagnetic, with cycloids of both Fe and Dy moments, at 20 K, by resonant soft x-ray diffraction, on a single crystal (Beale et al., arXiv:cond-mat/0701034, 2007). The calculation holds the 4f electrons of Dy in the core, and so leaves out their moments. Where those moments order, they can change the other spins' order too, so the calculated order may be one that the real crystal has only when it is warmer.", "A real order can be non-collinear, or repeat over a longer distance than any of the few arrangements that are calculated."], "ground_state": {"method": "r²SCAN", "program": "our DFT code", "energy_above_hull_meV_per_atom": 0}, "notes_on_the_results": {"notes": ["By their coarse meshes of k-points, the list's energies can be several meV off.", "The polarisation is averaged over about 0.1 eV, and is negative since it favours the minority spin.", "This is the lowest state found from 15 collinear starts. The list's distances and energies, per Fe, are from rougher runs with fewer k-points, on the structure relaxed from parallel spins. With the two compared states relaxed and with the full k-points, the best other state lies 4.7 meV per Fe higher. The list leaves out further states, from +110 up."]}}